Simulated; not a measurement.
{"formula": "Na2In2As3", "space_group": "C2/m", "property": "orbital make-up of the electronic states", "method": {"name": "r²SCAN+rVV10, with Löwdin's projections of the states", "program": "our DFT code", "known_error": "In our tests on 61 crystals, our DFT code and VASP agreed within 0.05 eV on a centre and 1 point on a share nine times in ten, but another choice of orbitals often changes a share by 10 to 60% of itself, and typically moves a centre by 0.1 eV, or by 0.3 for an early metal's d and 0.7 for a metal's p."}, "notes": ["Our DFT code projects the states on free atoms' orbitals, made orthogonal by Löwdin's method, and our own script averages over energy, so counts and shares are approximate.", "A shell's centre is the mean energy of the middle 80% of its filled states, over all its element's atoms, and its marks are the means around their 10% and 90% points. Its count includes its share of the bonds, so a formally empty shell has one too.", "Energies are from the Fermi level, and states are counted down to −17 eV. A shell may have gaps between its marks, so its centre is a mean and needn't be a level. Weight in a distant band can pull a mark far out, and the centre too.", "Densities of states are of both spins, and are converged to about 5%, except beside narrow peaks and in dips. Those at the Fermi level are averaged over about 0.1 eV, so beside a steep edge they take in its tail.", "The rest of the states lies in shells that aren't named, such as most elements' outer s, or in no orbital, as between the atoms. Most metals' empty p shells aren't projected on, so their neighbours' counts and shares take in part of that weight.", "These states are calculated without spin–orbit coupling, which would split In 5p."], "caution": "The crystal's structure or ground state is in some doubt; see the notes after the results.", "structure": {"cell": {"a": 16.499, "b": 4.388, "c": 12.056, "beta": 127.99}, "sites": [["Na", "4i", 0.1106, 0, 0.4771], ["Na", "4i", 0.2264, 0, 0.8207], ["In", "4i", 0.0983, 0, 0.1671], ["In", "4i", 0.4539, 0, 0.2024], ["As", "4i", 0.1234, 0, 0.9684], ["As", "4i", 0.3423, 0, 0.676], ["As", "4i", 0.4141, 0, 0.3829]], "relaxed_in": "r²SCAN+rVV10", "starting_structure": "a calculated one from the Alexandria database"}, "values": {"filled_shells": {"In 5s": {"electrons_per_atom": 1.1, "centre_eV": -6.72, "lower_mark_eV": -12.0, "upper_mark_eV": -3.6}, "In 5p": {"electrons_per_atom": 1.7, "centre_eV": null, "lower_mark_eV": null, "upper_mark_eV": -2.1}, "As 4s": {"electrons_per_atom": 1.6, "centre_eV": -11.05, "lower_mark_eV": -12.6, "upper_mark_eV": -6.1}, "As 4p": {"electrons_per_atom": 3.9, "centre_eV": -3.12, "lower_mark_eV": -6.1, "upper_mark_eV": -1.5}}, "states_at_the_fermi_level_per_eV_per_atom": 0.13, "mean_states_per_eV_per_atom_in_ranges_from_the_fermi_level": {"−1.5 to 0 eV": 0.14, "−0.3 to 0 eV": 0.1, "0 to 0.3 eV": 0.15, "0 to 1.5 eV": 0.32}, "shares_at_the_fermi_level_percent": {"As 4p": 71, "In 5s": 13, "In 5p": 8, "As 4s": 3, "the rest": 4}, "states_at_the_fermi_level_per_eV_per_atom_of_its_element": {"In 5s": 0.058, "In 5p": 0.036, "As 4s": 0.01, "As 4p": 0.21}}, "ground_state": {"method": "r²SCAN+rVV10", "program": "our DFT code", "energy_above_hull_meV_per_atom": 61, "magnetic_order": "none"}, "notes_on_the_results": {"notes": ["Part of In 5p lies far down, among the s bands, which pull its lower mark down to −11.8 eV, and can pull its centre too, which comes out at −5.39 eV, so neither is given as a value.", "Within 1.5 eV of the Fermi level the density of states, per eV and atom and averaged over about 0.1 eV, is highest (0.49) at −1.45 eV. Within 1.5 eV of the Fermi level it is lowest (0.061) at −0.70 eV.", "The remaining notes are on the crystal's structure and ground state.", "The ground state's bands, in r²SCAN+rVV10, touch or overlap only slightly, and that functional can close a real gap."]}, "run_times": {"this_property": ["Our DFT code, r²SCAN+rVV10 single point with density of states (14 atoms, 9×9×9 k-mesh, 16×16×16 k-mesh for the density of states): 6.0 min on 16 vCPUs (Intel Xeon)."]}}